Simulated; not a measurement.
{"formula": "PrCoC2", "space_group": "Cc", "property": "magnetic moments under pressure", "method": {"name": "r²SCAN, from cells of slightly less and more volume with the shape and atoms relaxed, at 0 K", "program": "our DFT code", "known_error": "In our tests of r²SCAN on three strongly magnetic metals, the net moment's fall with pressure was within 12% of the measured one in two of them, but three times too small in YFe₂, and in 29 crystals whose d ln m/d ln V was 1 or more, another meta-GGA found no magnetic order in half, and typically differed by a factor of two in the rest; none of those tests used our PAW files with 4f in the core."}, "notes": ["The remaining notes are on the crystal's structure and ground state.", "Pr is calculated as trivalent, with its 4f electrons held in the core, so their moment and levels are left out. Its PAW file is pslibrary's, regenerated with an added f projector that was set by agreement with VASP."], "caution": "The crystal's structure or ground state is in some doubt; see the notes after the results.", "values": {"log_moment_slope_with_log_volume": 5.28, "hydrostatic_bulk_modulus_GPa": 164}, "structure": {"cell": {"a": 5.398, "b": 5.404, "c": 7.384, "beta": 102.09}, "sites": [["Pr", "4a", 0, 0.0743, 0], ["Co", "4a", 0.057, 0.4288, 0.6947], ["C", "4a", 0.3304, 0.1794, 0.7729], ["C", "4a", 0.4828, 0.076, 0.9261]], "relaxed_in": "r²SCAN", "starting_structure": "a calculated one from the Materials Project"}, "ground_state": {"method": "r²SCAN", "program": "our DFT code", "energy_above_hull_meV_per_atom": 0, "magnetic_order_without_4f_moments": "antiferromagnetic", "kind_of_order_is_decided_in_this_method": false}, "notes_on_the_results": {"notes": ["With 2% less and more volume (steps of 0.02 in ln V), and the shape and atoms relaxed, in the same magnetic order, the pressure changes by +3.42 and −3.12 GPa, which is a bulk modulus of 164 GPa. Each 1% of volume changes a by 0.37%, b by 0.38% and c by 0.27%, and the angles too.", "The integral of the spin density's size, which is 0.10 μB per atom, changes by −9.84% when squeezed and by +11.27% when stretched, so d ln m/d ln V is 5.28.", "The remaining notes are on the crystal's structure and ground state.", "The magnetic order is undecided, since the lowest states are too close to rank with confidence. Only some starts reach its moments, and DFT often gives such a metal moments that the real one lacks, so this one's may not be real."]}, "run_times": {"this_property": ["Our DFT code, r²SCAN relaxation in a fixed cell, 7 runs (16 atoms, 420 k-points, spin-polarised): from 40 s (1 step) to 2.4 min (4 steps) on 16 vCPUs (AMD EPYC), summing to 10 min."]}}